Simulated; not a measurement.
{"formula": "Cu2ZnGeS4", "space_group": "I-4", "property": "the gap and the moments in a hybrid functional", "method": {"name": "a hybrid functional, starting from the crystal as relaxed in r²SCAN", "program": "dft", "settings": {"hybrid": "r2SCAN0"}, "run_in": "r²SCAN0", "as_run": ["The DFT code calculated the crystal as relaxed in r²SCAN, with no atom moved, in r²SCAN0, which has 25% exact exchange at every range, with the rest of exchange and correlation from r²SCAN."], "in_general": "Bands and any moments are made self-consistent in the hybrid from the ground state's magnetic order, with atoms held and without spin–orbit coupling. The less a crystal screens, the more exact exchange it needs. In our tests against 125 nonmagnetic solids' measured gaps, HSE06 was mostly nearer where PBE0 gave under 5 eV, which averaged 0.5 too wide. PBE0 was nearer above. Beyond 6.5 eV both fell short. The DFT code gives the levels and the moments, and our own scripts find the band edges among them."}, "notes": ["The DFT code calculated the crystal as relaxed in r²SCAN, with no atom moved, in r²SCAN0, which has 25% exact exchange at every range, with the rest of exchange and correlation from r²SCAN."], "values": {"band_gap_by_r²SCAN0_in_eV": 2.81}, "structure": {"cell": {"a": 5.308, "c": 10.526}, "sites": [["Cu", "2a", 0, 0, 0], ["Cu", "2c", 0, 0.5, 0.25], ["Zn", "2b", 0, 0, 0.5], ["Ge", "2d", 0, 0.5, 0.75], ["S", "8g", 0.2423, 0.2501, 0.8729]], "relaxed_in": "r²SCAN", "starting_structure": "a calculated one from the Materials Cloud three-dimensional crystals database, as copied in the data set Massive Atomic Diversity"}, "notes_on_the_results": {"notes": ["Band gap (r²SCAN0): 2.81 eV, direct, at Γ. r²SCAN's own gap is 1.02 eV, and direct."]}, "run_times": {"this_calculation": ["r²SCAN0 single point with band energies (8 atoms, 5×5×5 k-mesh, bands at 3 k-points): 60 s on 16 vCPUs (Intel Xeon)."]}}